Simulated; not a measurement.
{"formula": "Co3(BO3)(PO4)", "space_group": "Cm", "property": "magnetic ordering temperature, exchange couplings and magnons", "method": {"name": "r²SCAN+U (U = 2.3 eV on Co) fit to collinear orders' energies, with a classical Monte Carlo", "program": "The DFT code and UppASD 6.0.2", "known_error": "On oxides and fluorides with a U it was mostly too low, and came within a quarter of the measured ordering temperature for 7 of 9 in our first test but only 1 of 11 in a second, where it gave 0.1 to 2 times the measured one, and it was far too high for a ferromagnetic iodide."}, "notes": ["These values belong to the calculated collinear order, which may well not be the real one, and another order would have others.", "The couplings are from the energies of collinear orders, with the relaxed crystal held. 83 runs were made, in cells of up to 48 atoms. The k-meshes have 24 to 45 points.", "The Curie–Weiss temperature is much rougher than an ordering temperature, and can have the wrong sign where couplings compete.", "A coupling's neighbours are the number of such pairs that an atom of its first site has, on average.", "With the same couplings, quantum spins S would have mean-field and Curie–Weiss temperatures (S + 1)/S times as large as these classical ones.", "With a U the couplings and magnons may still be too strong. Classical spins order too low, which can hide that in the temperature.", "An element's sites are numbered as they come in the structure.", "The remaining notes are on the crystal's structure and ground state.", "In our tests on oxides, the gap in r²SCAN with a U missed measured ones by 0.5 eV on average, and was about as often too wide as too narrow.", "r²SCAN+U can choose the wrong magnetic order, or give one to a crystal that really has none."], "structure": {"cell": {"a": 9.823, "b": 12.694, "c": 4.899, "beta": 119.7}, "sites": [["Co", "4b", 0, 0.1106, 0], ["Co", "4b", 0.0176, 0.3578, 0.0544], ["Co", "4b", 0.1921, 0.2457, 0.693], ["B", "4b", 0.3593, 0.2829, 0.3561], ["P", "2a", 0.1898, 0, 0.693], ["P", "2a", 0.6527, 0, 0.7145], ["O", "2a", 0.044, 0, 0.7344], ["O", "2a", 0.1403, 0, 0.3417], ["O", "2a", 0.5669, 0, 0.9072], ["O", "2a", 0.8315, 0, 0.9358], ["O", "4b", 0.1061, 0.4002, 0.5111], ["O", "4b", 0.209, 0.2797, 0.1096], ["O", "4b", 0.2864, 0.0997, 0.8502], ["O", "4b", 0.3888, 0.2781, 0.6622], ["O", "4b", 0.4845, 0.2858, 0.3001]], "relaxed_in": "r²SCAN+U (U = 2.3 eV on Co)", "starting_structure": "a measured one from the Crystallography Open Database"}, "values": {"neel_temperature_K": null, "mean_field_temperature_K": 38, "curie_weiss_temperature_K": -24, "model_keeps_the_order": null, "magnon_bandwidth_meV": null, "mean_spins_with_what_they_induce_μB": {"Co1": 3.0, "Co2": 3.0, "Co3": 3.0}, "chief_couplings": [{"pair": "Co1–Co1", "distance_Å": 2.81, "neighbours": 1, "spins": "opposed", "J_meV": -0.08}, {"pair": "Co1–Co1", "distance_Å": 4.9, "neighbours": 2, "spins": "opposed", "J_meV": -0.6}, {"pair": "Co1–Co1", "distance_Å": 5.65, "neighbours": 2, "spins": "parallel", "J_meV": 0.02}, {"pair": "Co1–Co1", "distance_Å": 6.05, "neighbours": 2, "spins": "opposed", "J_meV": -0.04}, {"pair": "Co2–Co3", "distance_Å": 3.07, "neighbours": 1, "spins": "parallel", "J_meV": 1.87}, {"pair": "Co2–Co3", "distance_Å": 3.07, "neighbours": 1, "spins": "parallel", "J_meV": 1.56}, {"pair": "Co2–Co3", "distance_Å": 3.33, "neighbours": 1, "spins": "opposed", "J_meV": -2.2}, {"pair": "Co2–Co3", "distance_Å": 5.63, "neighbours": 1, "spins": "opposed", "J_meV": -0.26}, {"pair": "Co2–Co3", "distance_Å": 5.66, "neighbours": 1, "spins": "opposed", "J_meV": -0.04}, {"pair": "Co2–Co3", "distance_Å": 5.87, "neighbours": 1, "spins": "parallel", "J_meV": 0.08}, {"pair": "Co2–Co3", "distance_Å": 5.91, "neighbours": 1, "spins": "opposed", "J_meV": -0.13}, {"pair": "Co1–Co2", "distance_Å": 3.15, "neighbours": 1, "spins": "opposed", "J_meV": 1.58}, {"pair": "Co1–Co2", "distance_Å": 4.73, "neighbours": 1, "spins": "opposed", "J_meV": -0.29}, {"pair": "Co1–Co2", "distance_Å": 4.89, "neighbours": 1, "spins": "parallel", "J_meV": -0.4}, {"pair": "Co1–Co2", "distance_Å": 4.97, "neighbours": 1, "spins": "parallel", "J_meV": -0.02}, {"pair": "Co1–Co2", "distance_Å": 5.16, "neighbours": 1, "spins": "opposed", "J_meV": -0.01}, {"pair": "Co1–Co2", "distance_Å": 5.67, "neighbours": 1, "spins": "parallel", "J_meV": -0.05}, {"pair": "Co1–Co2", "distance_Å": 5.7, "neighbours": 1, "spins": "parallel", "J_meV": -0.6}, {"pair": "Co1–Co2", "distance_Å": 5.84, "neighbours": 1, "spins": "opposed", "J_meV": 0.03}, {"pair": "Co1–Co2", "distance_Å": 5.91, "neighbours": 1, "spins": "opposed", "J_meV": -0.63}, {"pair": "Co1–Co2", "distance_Å": 6.07, "neighbours": 1, "spins": "parallel", "J_meV": -0.14}, {"pair": "Co1–Co3", "distance_Å": 3.2, "neighbours": 1, "spins": "opposed", "J_meV": -1.32}, {"pair": "Co1–Co3", "distance_Å": 3.4, "neighbours": 1, "spins": "parallel", "J_meV": 1.31}, {"pair": "Co1–Co3", "distance_Å": 3.42, "neighbours": 1, "spins": "opposed", "J_meV": -3.49}, {"pair": "Co1–Co3", "distance_Å": 5.33, "neighbours": 1, "spins": "parallel", "J_meV": 0.05}, {"pair": "Co1–Co3", "distance_Å": 5.4, "neighbours": 1, "spins": "parallel", "J_meV": 0.08}, {"pair": "Co1–Co3", "distance_Å": 5.85, "neighbours": 1, "spins": "parallel", "J_meV": -0.73}, {"pair": "Co1–Co3", "distance_Å": 6.18, "neighbours": 1, "spins": "parallel", "J_meV": -0.12}, {"pair": "Co2–Co2", "distance_Å": 3.61, "neighbours": 1, "spins": "opposed", "J_meV": -2.04}, {"pair": "Co2–Co2", "distance_Å": 4.9, "neighbours": 2, "spins": "opposed", "J_meV": -0.09}, {"pair": "Co2–Co2", "distance_Å": 5.62, "neighbours": 2, "spins": "opposed", "J_meV": 0.02}, {"pair": "Co2–Co2", "distance_Å": 6.09, "neighbours": 2, "spins": "parallel", "J_meV": -0.9}, {"pair": "Co3–Co3", "distance_Å": 4.91, "neighbours": 2, "spins": "opposed", "J_meV": -0.99}, {"pair": "Co3–Co3", "distance_Å": 4.91, "neighbours": 2, "spins": "opposed", "J_meV": -0.32}, {"pair": "Co3–Co3", "distance_Å": 4.93, "neighbours": 2, "spins": "parallel", "J_meV": -0.53}, {"pair": "Co3–Co3", "distance_Å": 6.24, "neighbours": 1, "spins": "opposed", "J_meV": -1.17}, {"pair": "Co3–Co3", "distance_Å": 6.46, "neighbours": 1, "spins": "opposed", "J_meV": -1.01}]}, "ground_state": {"method": "r²SCAN+U", "program": "dft", "energy_above_hull_meV_per_atom": 5, "magnetic_order": "antiferromagnetic"}, "notes_on_the_results": {"notes": ["They are fitted to E = −Σ J e·e over pairs of unit vectors, so a positive J favours parallel spins. There are 45 couplings, out to 7.4 Å, which take in those of longer bonds. Of the couplings, 8 are too small to tell from none, and taken as none. The fit has no separate term for 4 bonds within that reach, the shortest at 5.85 Å, so their couplings are either missing or taken in by others. The fit misses the energies by 0.01 meV per spin, where those energies span 8.3 meV per spin.", "All of one atom's couplings add up to: Co1 +4.91, Co2 +4.64, Co3 +15.3 meV. In such a sum each counts as positive where it favours this order. In the model, parallel spins lie 7.3 meV per spin above this order, with the structure held.", "Cooling periodic samples in UppASD finds nothing that counts as another order, but minimising the model's energy in our own scripts finds a coplanar state, such as a spiral, 0.01 meV per spin below this order. That gain is 0.1% of that state's energy. In that state the Co1–Co3 pairs at 3.20 Å that are opposed in this order have a mean cosine of −0.83, and the Co1–Co2 pairs at 5.70 Å that are parallel in this order have a mean cosine of +0.58. The gain is under twice what the fit misses its own energies by, so it doesn't show which state is really lower.", "In a classical Monte Carlo (UppASD) a sample that wasn't shaped for the lower state orders at 22 K, against 38 K in mean field. Since that state isn't the collinear order that was calculated, only the mean-field figure, which is nearly the same for both, is given as a value. In one direction the order has next to no stiffness, so the Monte Carlo's figure depends much on the shape of the sample that was simulated, and isn't given as a value."]}, "run_times": {"this_property": ["r²SCAN+U single point, 83 runs (spin-polarised): from 22 s (24 atoms, 45 k-points) to 2.1 min (48 atoms, 3×3×3 k-mesh) on 16 vCPUs, summing to 63 min.", "UppASD, classical Heisenberg Monte Carlo temperature scan with the model's ground state (12 spins and 140 couplings per cell, supercells of some thousands of spins): 48 s on 16 vCPUs (AMD EPYC).", "Together these used 17 vCPU-hours."]}}